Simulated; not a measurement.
{"formula": "Sr3TaP3O", "space_group": "Pnma", "property": "electric field gradients and quadrupole couplings", "method": {"name": "r²SCAN+rVV10", "program": "dft", "known_error": "In our tests on 74 crystals, 83 quadrupole couplings of various elements lay typically 10% from the measured ones, and within 25% four times in five, though small ones can be far off."}, "notes": ["The gradients are for atoms at rest. Vzz is the tensor's principal value of largest size. A coupling is the size of eQVzz/h, for the isotope's tabulated quadrupole moment Q (Stone, IAEA, INDC(NDS)-0833, 2021). A site's number counts its element's sites in the structure's order.", "Spin–orbit coupling is left out, which can move the gradients at and beside Ta. In our tests it moved some heavy elements' by next to nothing, and Bi's in Bi₂Se₃ by over half.", "The remaining notes are on the crystal's structure and ground state.", "The gap in r²SCAN+rVV10 is typically 20 to 30% too narrow, by our tests."], "structure": {"cell": {"a": 6.275, "b": 10.483, "c": 12.683}, "sites": [["Sr", "4c", 0.2332, 0.25, 0.1312], ["Sr", "8d", 0.2499, 0.542, 0.3707], ["Ta", "4c", 0.163, 0.25, 0.5497], ["P", "4c", 0.2384, 0.25, 0.3673], ["P", "8d", 0.2393, 0.55, 0.1231], ["O", "4c", 0.3641, 0.25, 0.9455]], "relaxed_in": "r²SCAN+rVV10", "starting_structure": "a guess, made by putting other elements into another crystal's structure, and relaxing or resizing it with learned potentials"}, "values": {"sites": {"Sr1": {"Vzz_1e21_V_per_m2": -4.22, "asymmetry": 0.29, "isotope": "87Sr", "quadrupole_coupling_size_MHz": 31.1, "highest_NQR_line_MHz": 5.15}, "Sr2": {"Vzz_1e21_V_per_m2": -4.12, "asymmetry": 0.68, "isotope": "87Sr", "quadrupole_coupling_size_MHz": 30.4, "highest_NQR_line_MHz": 4.87}, "Ta": {"Vzz_1e21_V_per_m2": -14.1, "asymmetry": 0.41, "isotope": "181Ta", "quadrupole_coupling_size_MHz": 1083, "highest_NQR_line_MHz": 228}, "P1": {"Vzz_1e21_V_per_m2": -2.49, "asymmetry": 0.46}, "P2": {"Vzz_1e21_V_per_m2": -3.5, "asymmetry": 0.33}, "O": {"Vzz_1e21_V_per_m2": -0.43, "asymmetry": 0.07, "Vzz_axis": "along b", "isotope": "17O", "quadrupole_coupling_size_MHz": 0.264, "highest_NQR_line_MHz": 0.079}}}, "ground_state": {"method": "r²SCAN+rVV10", "program": "dft", "energy_above_hull_meV_per_atom": 0, "magnetic_order": "none"}, "notes_on_the_results": {"notes": ["By Löwdin's projections, O's p orbital along the axis of Vzz holds 1.65 electrons, and the two across it 1.62 each on average. These counts move charge from anions to cations, so they compare only between sites with like neighbours, and to about 0.03 electron. In our tests an imbalance of under 0.2 electron followed the gradient poorly."]}, "run_times": {"this_property": ["r²SCAN+rVV10 single point with electric field gradients (32 atoms, 54 k-points): 20 s on 16 vCPUs (AMD EPYC).", "r²SCAN+rVV10 single point (32 atoms, 54 k-points): 38 s on 16 vCPUs (AMD EPYC).", "Together these used 15 vCPU-minutes."]}}